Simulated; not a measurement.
{"formula": "PtPo", "space_group": "R-3m", "property": "relaxed structure and formation energy", "method": {"name": "r²SCAN+rVV10", "program": "our DFT code", "known_error": "On layered crystals in our tests, it missed measured formation enthalpies by 0.08 eV per atom and volumes by 1.9% on average."}, "notes": ["A learned potential took the relaxation's first steps, and DFT finished it. No distortion of lower symmetry was looked for, except any that an order of spins or orbitals brings, so the crystal may be unstable against one.", "The values with spin–orbit coupling rest on a further run, with no atom moved. All the others leave it out. In our tests on six compounds, our DFT code and VASP differed by 0.01 eV per atom on average in the coupling's effect on the formation energy.", "The hull is built from a list of measured and predicted phases of these elements, in the same method. Most of those were relaxed by a learned potential and then loosely by DFT, which in a few left the potential's cell as it was.", "In our tests the cohesive energies of 22 transition metals missed by 0.4 eV per atom on average, and a compound carries its elements' errors in proportion.", "Without spin–orbit coupling, which lowers free atoms of Tl, Pb, Bi and Po, the cohesive energy is too high.", "The density takes Po's mass number as 209.", "The states at the Fermi level are averaged over about 0.1 eV.", "Nearly all the compounds of Po from which the hull is built are copies of like elements' compounds, so a missing competing phase is likelier than usual.", "Polonium has no stable isotope, so this crystal is radioactive."], "structure": {"cell": {"a": 4.057, "c": 20.884}, "sites": [["Pt", "6c", 0, 0, 0.1342], ["Po", "6c", 0, 0, 0.4031]], "relaxed_in": "r²SCAN+rVV10", "before_relaxation": {"source": "a guess, made by putting other elements into another crystal's structure, with its cell estimated from like compounds, by learned potentials and a fit to DFT's volumes", "space_group": "R-3m", "cell": {"a": 4.109, "c": 20.922}, "sites": [["Pt", "6c", 0, 0, 0.1344], ["Po", "6c", 0, 0, 0.4029]]}}, "values": {"formation_energy_eV_per_atom": -0.231, "energy_above_hull_meV_per_atom": 0, "cohesive_energy_eV_per_atom": 4.51, "band_gap_eV": 0.0, "states_at_fermi_level_per_eV_per_atom": 0.46, "unenhanced_sommerfeld_coefficient_mJ_per_K2_per_mol_of_atoms": 1.08, "density_g_per_cm3": 13.52, "volume_Å3_per_atom": 24.81, "magnetic_order": "none", "formation_energy_with_spin_orbit_eV_per_atom": -0.14, "band_gap_with_spin_orbit_eV": 0.0, "states_at_fermi_level_with_spin_orbit_per_eV_per_atom": 0.48, "dimensions_of_bonding": 2, "is_polar": false, "nearest_neighbours_Å": {"Pt–Po": 2.7}, "neighbours": {"Pt": "3 Po at 2.70 Å and 3 Pt at 2.71 Å", "Po": "3 Pt at 2.70 Å"}, "shortest_distances_of_other_pairs_Å": {"Po–Po": 3.74}, "lowest_mixture_of_other_formulas": [{"formula": "Pt3Po4", "space_group": "R-3m", "share_of_atoms": 0.875, "formation_energy_eV_per_atom": -0.264, "structure_is_by_analogy": true}, {"formula": "Pt", "share_of_atoms": 0.125}], "energy_above_that_mixture_meV_per_atom": 0}, "notes_on_the_results": {"notes": ["The strongest bonds, judged by their lengths, form layers, and the shortest contact between those is Po–Po at 3.74 Å.", "The formation energy is relative to fcc Pt and simple cubic Po.", "Another structure of this formula, one built by analogy with a form of PtBi, in space group P6_3/mmc, lies 97 meV per atom above the crystal.", "The relaxed crystal is itself among the listed phases, one built by analogy with a form of PtTe.", "No lower state came from starting with parallel spins."]}, "run_times": {"relaxation_and_ground_state": ["The learned potential PET-MAD, first guess at the structure, which DFT may not use (4 atoms): 15 s on 4 vCPUs (AMD EPYC).", "Our DFT code, r²SCAN+rVV10 single point, 4 runs (4 atoms): from 5 s (392 k-points, light settings) to 18 s (392 k-points, spin-polarised, light settings) on 4 vCPUs (Intel Xeon), summing to 57 s.", "Our DFT code, r²SCAN+rVV10 relaxation (4 atoms, 400 k-points, 21 steps): 5.0 min on 4 vCPUs (Intel Xeon).", "Our DFT code, r²SCAN+rVV10 relaxation (4 atoms, 2,048 k-points, 13 steps): 2.5 min on 16 vCPUs (Intel Xeon).", "Our DFT code, r²SCAN+rVV10 single point with band energies (4 atoms, 500 k-points, bands at 213 k-points): 30 s on 4 vCPUs (Intel Xeon).", "Our DFT code, r²SCAN+rVV10 single point with density of states (4 atoms, 1,372 k-points): 33 s on 4 vCPUs (Intel Xeon).", "Our DFT code, r²SCAN+rVV10+SOC single point with density of states (4 atoms, 1,372 k-points): 1.7 min on 16 vCPUs (Intel Xeon).", "Together these used 97 vCPU-minutes."]}}